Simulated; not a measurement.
{"formula": "BaCrN2", "space_group": "Cmce", "property": "relaxed structure and formation energy", "method": {"name": "r²SCAN", "program": "dft", "known_error": "On magnetic metals in our tests, it missed measured formation enthalpies by 0.08 eV per atom and volumes by 2% on average. Its competing phases and elements may have used any of our builds. Put on one zero, their energies agreed within 0.13 meV per atom in nine of ten, but about one magnetic run in fifty ended in another state."}, "notes": ["A learned potential took the relaxation's first steps, and DFT finished it. No distortion of lower symmetry was looked for, except any that an order of spins or orbitals brings, so the crystal may be unstable against one.", "The hull is built from a list of measured and predicted phases of these elements, in the same method. Most of those were relaxed by a learned potential and then loosely by DFT, which in a few left the potential's cell as it was.", "In our tests the cohesive energies of 22 transition metals missed by 0.4 eV per atom on average, and a compound carries its elements' errors in proportion.", "A label such as N1 counts that element's sites, in the structure's order.", "The formation energy is relative to bcc Ba, antiferromagnetic bcc Cr and N₂ molecules.", "The relaxed crystal is itself among the listed phases, one from the Materials Project.", "r²SCAN can give a metal moments that are too large, or that the real one lacks, and can choose the wrong order."], "caution": "Some of these results are doubtful; see the notes after them.", "values": {"formation_energy_eV_per_atom": -0.97, "energy_above_hull_meV_per_atom": 29, "cohesive_energy_eV_per_atom": 4.75, "band_gap_eV": 0.0, "states_at_fermi_level_per_eV_per_atom": 0.19, "unenhanced_sommerfeld_coefficient_mJ_per_K2_per_mol_of_atoms": 0.44, "density_g_per_cm3": 5.56, "volume_Å3_per_atom": 16.23, "magnetic_order": "antiferromagnetic", "kind_of_order_is_decided_in_this_method": true, "net_moment_μB_per_formula_unit": 0.0, "dimensions_of_bonding": 3, "is_polar": false, "nearest_neighbours_Å": {"Cr–N": 1.78, "Ba–N": 2.77}, "neighbours": {"Ba": "8 N (6 at 2.77 to 2.98 and 2 at 3.41 Å) and 2 Cr at 3.32 and 3.37 Å [2 more N at 3.62 Å]", "Cr": "4 N (2 at 1.78, 1 at 1.86 and 1 at 1.87 Å) and 1 Cr at 2.46 Å [CrN₄ tetrahedron, angles 98 to 113°]", "N1": "2 Cr at 1.78 Å (145° apart) and 4 Ba (2 at 2.95 and 2 at 3.41 Å)", "N2": "2 Cr at 1.86 and 1.87 Å (82° apart) and 4 Ba (1 at 2.77, 1 at 2.91 and 2 at 2.98 Å)"}, "shortest_distances_of_other_pairs_Å": {"Ba–Ba": 3.69}, "lowest_mixture_of_other_formulas": [{"formula": "Ba2CrN3", "space_group": "P-1", "share_of_atoms": 0.75, "formation_energy_eV_per_atom": -1.045, "structure_is_by_analogy": true}, {"formula": "CrN", "space_group": "Fm-3m", "share_of_atoms": 0.25, "formation_energy_eV_per_atom": -0.862, "structure_is_from": "the Materials Project"}], "energy_above_that_mixture_meV_per_atom": 29}, "structure": {"cell": {"a": 5.81, "b": 11.467, "c": 7.795}, "sites": [["Ba", "8f", 0, 0.1619, 0.067], ["Cr", "8f", 0, 0.0525, 0.6374], ["N", "8e", 0.25, 0.4007, 0.25], ["N", "8f", 0, 0.107, 0.4127]], "relaxed_in": "r²SCAN", "before_relaxation": {"source": "a calculated one from the Materials Project", "space_group": "Cmce", "cell": {"a": 5.882, "b": 11.522, "c": 7.823}, "sites": [["Ba", "8f", 0, 0.1588, 0.0597], ["Cr", "8f", 0, 0.0509, 0.6355], ["N", "8e", 0.25, 0.4073, 0.25], ["N", "8f", 0, 0.1065, 0.4108]]}}, "notes_on_the_results": {"notes": ["The states at the Fermi level are averaged over about 0.1 eV. Its bands overlap so little that this average may be what gives it most of them, so they and the Sommerfeld coefficient are only rough.", "Through its 8 N, Ba shares faces with 6 Ba and 1 Cr, edges with 3 Cr, and corners with 4 Ba and 7 Cr. Through its 4 N, Cr shares a face with 1 Ba, edges with 3 Ba and 1 Cr, and corners with 7 Ba and 2 Cr (Cr–N–Cr 145°).", "No other structure of this formula was found to lie lower.", "It has no gap, as the valence and conduction bands overlap, by at least 0.10 eV.", "Its bands, in r²SCAN, touch or overlap only slightly, and that functional can close a real gap."]}, "run_times": {"relaxation_and_ground_state": ["r²SCAN single point, 2 runs (16 atoms): 9 s (45 k-points, spin-polarised) and 23 s (192 k-points, light settings) on 4 vCPUs (AMD EPYC).", "r²SCAN single point, 24 runs: from 7 s (16 atoms, 400 k-points) to 43 s (32 atoms, 180 k-points, spin-polarised) on 16 vCPUs (AMD EPYC), summing to 8.8 min.", "r²SCAN relaxation, 2 runs (16 atoms, 160 k-points, spin-polarised): 60 s (5 steps) and 1.7 min (6 steps) on 4 vCPUs (Intel Xeon).", "r²SCAN relaxation, 6 runs (spin-polarised): from 23 s (16 atoms, 144 k-points, 7 steps) to 2.0 min (16 atoms, 144 k-points, 12 steps) on 16 vCPUs (AMD EPYC), summing to 6.2 min.", "r²SCAN single point, 2 runs (16 atoms, spin-polarised, light settings): 27 s (160 k-points) and 2.9 min (192 k-points) on 16 vCPUs (AMD EPYC).", "r²SCAN single point with band energies, 3 runs (32 atoms, 180 k-points, spin-polarised): from 49 s (bands at 37 k-points) to 67 s (bands at 84 k-points) on 16 vCPUs (AMD EPYC), summing to 2.9 min.", "Together these used 5.9 vCPU-hours."]}}